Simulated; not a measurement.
{"formula": "BiNiIn2S6", "space_group": "P2_1/m", "property": "relaxed structure and formation energy", "method": {"name": "r²SCAN+rVV10", "program": "dft", "known_error": "On layered crystals in our tests, it missed measured formation enthalpies by 0.08 eV per atom and volumes by 1.9% on average. Its competing phases and elements may have used any of our builds. Put on one zero, their energies agreed within 0.13 meV per atom in nine of ten, but about one magnetic run in fifty ended in another state."}, "notes": ["A learned potential took the relaxation's first steps, and DFT finished it. No distortion of lower symmetry was looked for, except any that an order of spins or orbitals brings, so the crystal may be unstable against one.", "The values with spin–orbit coupling rest on a further run, with no atom moved and the spins started along c. All the others leave it out. In our tests on four compounds of Pb, formation energies lay 0.12 eV per atom below measured enthalpies on average without the coupling, and 0.03 below with it.", "The hull is built from a list of measured and predicted phases of these elements, in the same method. Most of those were relaxed by a learned potential and then loosely by DFT, which in a few left the potential's cell as it was.", "In our tests the cohesive energies of 22 transition metals missed by 0.4 eV per atom on average, and a compound carries its elements' errors in proportion.", "Without spin–orbit coupling, which lowers free atoms of Tl, Pb, Bi and Po, the cohesive energy is too high.", "A label such as In1 counts that element's sites, in the structure's order.", "Our list of phases has no other structure of this formula, so none was compared.", "Its gap is called direct or indirect in the zone of the magnetic cell, which is twice as large as the crystal's primitive cell and folds its bands.", "r²SCAN's large moments can open a gap in a chalcogenide or pnictide of Fe, Co or Ni that is really a metal, as FeSe is, though a real gap may also be over twice as wide.", "r²SCAN+rVV10 can choose the wrong magnetic order, or give one to a crystal that really has none."], "caution": "Some of these results are doubtful; see the notes after them.", "structure": {"cell": {"a": 11.292, "b": 3.79, "c": 12.317, "beta": 115.08}, "sites": [["Bi", "2e", 0.1008, 0.25, 0.3925], ["Ni", "2e", 0.5872, 0.25, 0.893], ["In", "2e", 0.224, 0.25, 0.7743], ["In", "2e", 0.4626, 0.25, 0.3616], ["S", "2e", 0.3221, 0.25, 0.1301], ["S", "2e", 0.4296, 0.25, 0.7134], ["S", "2e", 0.654, 0.25, 0.5756], ["S", "2e", 0.6567, 0.25, 0.0849], ["S", "2e", 0.8676, 0.25, 0.3964], ["S", "2e", 0.9951, 0.25, 0.7742]], "relaxed_in": "r²SCAN+rVV10", "before_relaxation": {"source": "a calculated one from the Open Quantum Materials Database", "space_group": "P2_1/m", "cell": {"a": 11.363, "b": 3.843, "c": 12.517, "beta": 115.08}, "sites": [["Bi", "2e", 0.0958, 0.25, 0.3952], ["Ni", "2e", 0.6107, 0.25, 0.8955], ["In", "2e", 0.2288, 0.25, 0.7773], ["In", "2e", 0.4575, 0.25, 0.3615], ["S", "2e", 0.3115, 0.25, 0.1301], ["S", "2e", 0.4441, 0.25, 0.7242], ["S", "2e", 0.6542, 0.25, 0.5706], ["S", "2e", 0.6614, 0.25, 0.0819], ["S", "2e", 0.8607, 0.25, 0.3954], ["S", "2e", 0.9955, 0.25, 0.7689]]}}, "values": {"formation_energy_eV_per_atom": -0.5, "energy_above_hull_meV_per_atom": 127, "cohesive_energy_eV_per_atom": 3.62, "band_gap_eV": 0.26, "gap_is_direct": false, "least_direct_gap_eV": 0.39, "density_g_per_cm3": 4.8, "volume_Å3_per_atom": 23.87, "magnetic_order": "antiferromagnetic", "kind_of_order_is_decided_in_this_method": true, "net_moment_μB_per_formula_unit": 0.0, "formation_energy_with_spin_orbit_eV_per_atom": -0.47, "band_gap_with_spin_orbit_eV": 0.25, "dimensions_of_bonding": 2, "is_polar": false, "nearest_neighbours_Å": {"Ni–S": 2.15, "In–S": 2.54, "Bi–S": 2.65}, "neighbours": {"Bi": "7 S (3 at 2.65 to 2.66 and 4 at 3.11 to 3.24 Å)", "Ni": "4 S (1 at 2.15, 1 at 2.17 and 2 at 2.23 Å) [NiS₄, with angles of 95, 100, 116 and 151°]", "In1 and In2": "6 S at 2.54 to 2.73 Å [InS₆ octahedron, angles 77 to 104°]", "S1": "2 Ni at 2.23 Å (116° apart) and 1 In at 2.61 Å", "S2": "1 Ni at 2.17 Å and 3 In (2 at 2.62 and 1 at 2.73 Å)", "S3": "3 In at 2.61 Å and 2 Bi at 3.24 Å", "S4": "1 Ni at 2.15 Å and 2 In at 2.54 Å", "S5": "3 Bi (1 at 2.65 and 2 at 3.11 Å) and 2 In at 2.69 Å", "S6": "1 In at 2.58 Å and 2 Bi at 2.66 Å"}, "shortest_distances_of_other_pairs_Å": {"Ni–In": 3.5, "In–In": 3.67, "Bi–Bi": 3.79, "Ni–Ni": 3.79, "Bi–In": 3.86}, "lowest_mixture_of_other_formulas": [{"formula": "BiInS3", "space_group": "Pnma", "share_of_atoms": 0.5, "formation_energy_eV_per_atom": -0.623, "structure_is_by_analogy": true}, {"formula": "In2S3", "space_group": "I4_1/amd", "share_of_atoms": 0.25, "formation_energy_eV_per_atom": -0.772, "structure_is_from": "the Materials Project"}, {"formula": "Ni3S4", "space_group": "Fd-3m", "share_of_atoms": 0.175, "formation_energy_eV_per_atom": -0.506, "structure_is_from": "the Materials Project"}, {"formula": "NiS2", "space_group": "Pa-3", "share_of_atoms": 0.075, "formation_energy_eV_per_atom": -0.46, "structure_is_from": "the Materials Project"}], "energy_above_that_mixture_meV_per_atom": 127}, "notes_on_the_results": {"notes": ["Through its 7 S, Bi shares faces with 2 Bi, edges with 2 Bi and 4 In, and corners with 6 In. Through its 4 S, Ni shares edges with 2 In, and corners with 2 Ni (Ni–S–Ni 116°) and 3 In. Through its 6 S, In1 shares edges with 3 Bi and 2 In, and corners with 2 Bi, 3 Ni and 2 In (In–S–In 132°). Through its 6 S, In2 shares edges with 1 Bi, 2 Ni and 4 In, and corners with 4 Bi and 2 In (In–S–In 132°).", "The strongest bonds, judged by their lengths, form layers, and the shortest contact between those is Bi–S at 3.11 Å. The longer bonds between the layers would make it count as three-dimensional if all were about 0.1 Å shorter, so calling it layered says little about how firmly the layers hold.", "The formation energy is relative to rhombohedral Bi, ferromagnetic fcc Ni, fcc In and orthorhombic S₈.", "Spin–orbit coupling changes the gap by at most a third, and on average narrows the direct gaps by under a third of the least one, so the bands are taken not to be inverted by it. Its band edges weren't searched for again with spin–orbit coupling, so its gap with that may be too wide."]}, "run_times": {"relaxation_and_ground_state": ["The learned potential PET-OMat, first guess at the structure, which DFT may not use (20 atoms): 10 s on 4 vCPUs (Intel Xeon).", "r²SCAN+rVV10 single point, 25 runs: from 9 s (20 atoms, 18 k-points, spin-polarised) to 39 s (40 atoms, 36 k-points, spin-polarised, light settings) on 16 vCPUs, summing to 8.4 min.", "r²SCAN+rVV10 relaxation, 7 runs: from 36 s (20 atoms, 192 k-points, 5 steps) to 3.0 min (40 atoms, 48 k-points, spin-polarised, 9 steps) on 16 vCPUs (AMD EPYC), summing to 9.4 min.", "r²SCAN+rVV10 single point with band energies, 4 runs (40 atoms, spin-polarised): from 46 s (18 k-points, bands at 15 k-points) to 4.0 min (45 k-points, bands at 118 k-points) on 16 vCPUs (AMD EPYC), summing to 8.4 min.", "r²SCAN+rVV10+SOC single point with band energies (40 atoms, 18 k-points, bands at 15 k-points): 3.0 min on 16 vCPUs (AMD EPYC).", "Together these used 7.8 vCPU-hours."]}}